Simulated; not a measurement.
{"formula": "Fe2AgAl3", "space_group": "P4/mmm", "property": "magnetic moments under pressure", "method": {"name": "r²SCAN, from cells of slightly less and more volume with the shape and atoms relaxed, at 0 K", "program": "dft", "known_error": "In our tests of r²SCAN on three strongly magnetic metals, the net moment's fall with pressure was within 12% of the measured one in two of them, but three times too small in YFe₂, and in 29 crystals whose d ln m/d ln V was 1 or more, another meta-GGA found no magnetic order in half, and typically differed by a factor of two in the rest."}, "notes": ["The remaining notes are on the crystal's structure and ground state.", "r²SCAN puts the magnetic metals Cr, Fe and Co too low in energy beside many of their compounds, so one that has been made can seem unstable, most of all where that element is among its competing phases.", "r²SCAN can give a metal moments that are too large, or that the real one lacks, and can choose the wrong order."], "values": {"log_moment_slope_with_log_volume": 2.44, "hydrostatic_bulk_modulus_GPa": 115}, "structure": {"cell": {"a": 2.941, "c": 9.306}, "sites": [["Fe", "2g", 0, 0, 0.3427], ["Ag", "1a", 0, 0, 0], ["Al", "1d", 0.5, 0.5, 0.5], ["Al", "2h", 0.5, 0.5, 0.203]], "relaxed_in": "r²SCAN", "starting_structure": "a calculated one from the Alexandria database"}, "ground_state": {"method": "r²SCAN", "program": "dft", "energy_above_hull_meV_per_atom": 66, "magnetic_order": "antiferromagnetic"}, "notes_on_the_results": {"notes": ["With 2% less and more volume (steps of 0.02 in ln V), and the shape and atoms relaxed, in the same magnetic order, the pressure changes by +2.42 and −2.20 GPa, which is a bulk modulus of 115 GPa. Each 1% of volume changes a by 0.27% and c by 0.45%.", "The integral of the spin density's size, which is 0.64 μB per atom, changes by −4.97% when squeezed and by +4.78% when stretched, so d ln m/d ln V is 2.44."]}, "run_times": {"this_property": ["r²SCAN relaxation in a fixed cell, 5 runs (12 atoms, 576 k-points, spin-polarised): from 9 s to 26 s (both of those: 2 steps) on 16 vCPUs (Intel Xeon), summing to 79 s."]}}